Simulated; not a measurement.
{"formula": "Ti3W", "space_group": "Fm-3m", "property": "core-level shift in X-ray photoemission", "of": {"line": "W 4f", "reference": "tungsten, in space group 229"}, "method": {"name": "r²SCAN without spin–orbit coupling, with a core electron lifted to the Fermi level on one atom in a supercell of 32 atoms, and the valence electrons relaxed (ΔSCF). Our own script subtracts the reference crystal's result", "program": "VASP 6.6.1", "known_error": "Our only tests on magnets were ten lines of Fe, Co, Ni, NiO, Co₃Sn₂S₂, CuBi₂O₄ and VN (to which r²SCAN gives moments), of which divalent Cu's lay 1.5 eV below the measured one, and the others from 0.7 below to 0.4 above, while in ionic oxides without moments most lines were about 1 eV too high."}, "notes": ["A positive shift is a higher binding energy than the reference's. The initial-state part is from the level's depth in the ground state, and the screening part is positive where the hole is screened less well than in the reference. Satellites, vibrations and surfaces are left out.", "The level's depth is from the crystal's own cell, and the screening part from two runs of the supercell with the same settings, with the hole and without. There the hole's atom is a species of its own, and the others may have softer PAW files.", "The reference was calculated at its measured structure.", "The remaining notes are on the crystal's structure and ground state.", "r²SCAN can give a metal moments that are too large, or that the real one lacks, and can choose the wrong order."], "structure": {"cell": {"a": 6.418}, "sites": [["Ti", "4a", 0, 0, 0], ["Ti", "8c", 0.25, 0.25, 0.25], ["W", "4b", 0.5, 0.5, 0.5]], "relaxed_in": "r²SCAN", "starting_structure": "an ordered model of a disordered alloy, made by putting other elements into a structure from the Materials Project or the Crystallography Open Database and relaxing it with the learned potential PET-OMat"}, "values": {"binding_energy_from_the_fermi_level_eV": 30.1, "binding_energy_shift_eV": -1.3, "initial_state_part_eV": -1.09, "screening_part_eV": -0.22, "counted_from": "the Fermi level", "reference_counted_from": "the Fermi level"}, "ground_state": {"method": "r²SCAN", "program": "our DFT code", "energy_above_hull_meV_per_atom": 81, "magnetic_order": "ferromagnetic"}, "notes_on_the_results": {"notes": ["The spins were started in the crystal's ferromagnetic order. The reference, tungsten, is calculated with no moments allowed, so any shift includes what the moments themselves do. The calculated moment on W, if it is real, would split the line into a multiplet. That is left out, since the level is averaged over both spins, so a spectrum's tallest peak may lie elsewhere.", "The remaining notes are on the crystal's structure and ground state.", "Another structure of this formula, one from Alexandria in space group P2_1/m, lies 12 meV per atom below the crystal."]}, "run_times": {"this_property": ["VASP, r²SCAN ground state with its core levels, 2 runs: 26 s (1 atom, 24×24×24 k-mesh) and 88 s (4 atoms, 15×15×15 k-mesh, spin-polarised) on 16 vCPUs.", "VASP, r²SCAN ΔSCF core-level binding energy from a ground state and a core-hole run, 2 runs (4×4×4 k-mesh): 5.2 min (27 atoms) and 11 min (32 atoms, spin-polarised) on 16 vCPUs.", "Together these used 4.7 vCPU-hours.", "Its runs, timed or not, include those on its reference."]}}